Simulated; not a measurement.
{"formula": "C14H16B2F4N4", "space_group": "P2_1/c", "property": "spin–orbit splittings at the band edges", "method": {"name": "r²SCAN with spin–orbit coupling", "program": "dft", "known_error": "In our tests on 11 semiconductors with no atom heavier than tellurium, r²SCAN's split-off energies were typically 5% under the measured ones (in Carrier and Wei, arXiv:cond-mat/0403409), while its gaps are usually too narrow, and its spin splittings have had only one test against measurement (Sakano et al., arXiv:1205.3005)."}, "notes": ["The bands, and so the gap, were made self-consistent with spin–orbit coupling, with no atom moved.", "The crystal has an inversion, which with time reversal keeps every level twofold, so no band's spins are split.", "Coordinates of k are in the reciprocal axes of the conventional cell."], "caution": "The crystal's structure or ground state is in some doubt; see the notes after the results.", "structure": {"cell": {"a": 9.134, "b": 11.211, "c": 7.308, "beta": 107.91}, "sites": [["C", "4e", 0.0098, 0.0788, 0.2947], ["C", "4e", 0.1417, 0.0376, 0.2614], ["C", "4e", 0.1525, 0.1596, 0.9638], ["C", "4e", 0.2073, 0.067, 0.1149], ["C", "4e", 0.3361, 0.5052, 0.6469], ["C", "4e", 0.3494, 0.576, 0.8096], ["C", "4e", 0.4681, 0.6662, 0.8992], ["H", "4e", 0.0273, 0.1645, 0.91], ["H", "4e", 0.0617, 0.6449, 0.2999], ["H", "4e", 0.1937, 0.248, 0.0204], ["H", "4e", 0.1969, 0.1421, 0.8437], ["H", "4e", 0.4135, 0.5081, 0.5619], ["H", "4e", 0.4184, 0.7558, 0.8812], ["H", "4e", 0.4411, 0.163, 0.6687], ["H", "4e", 0.4814, 0.1497, 0.4466], ["B", "4e", 0.1994, 0.5991, 0.0545], ["N", "4e", 0.0415, 0.5428, 0.0629], ["N", "4e", 0.2317, 0.5499, 0.8778], ["F", "4e", 0.1832, 0.7226, 0.047], ["F", "4e", 0.3131, 0.5667, 0.2226]], "relaxed_in": "r²SCAN+rVV10", "starting_structure": "a measured one from the Crystallography Open Database"}, "values": {"r²SCAN_gap_without_the_coupling_eV": 1.89, "r²SCAN_gap_with_the_coupling_eV": 1.88, "valence_top_at": "near k = (0, 0, 0.25)", "conduction_bottom_at": "zone-boundary point k = (0.5, 0, 0)", "valence_spin_splitting_meV": 0, "valence_spin_splitting_coefficient_α_eV_Å": 0, "conduction_spin_splitting_meV": 0, "conduction_spin_splitting_coefficient_α_eV_Å": 0}, "ground_state": {"method": "r²SCAN+rVV10", "program": "dft", "energy_above_hull_meV_per_atom": 170, "magnetic_order": "none"}, "notes_on_the_results": {"notes": ["Without the coupling, neither edge is a threefold level that lies clear of the other bands, so no split-off energy is given.", "The remaining notes are on the crystal's structure and ground state.", "In our tests on crystals of molecules, so narrow a gap in r²SCAN+rVV10 was typically 25 to 40% narrower than HSE06's, which may itself be too narrow."]}, "run_times": {"this_property": ["r²SCAN single point, 2 runs (80 atoms): 11 s (12 k-points) and 17 s (60 k-points) on 16 vCPUs (Intel Xeon).", "r²SCAN single point with band energies, 2 runs (80 atoms, 12 k-points): 27 s (bands at 69 k-points) and 33 s (bands at 31 k-points) on 16 vCPUs (Intel Xeon).", "r²SCAN+SOC single point with band energies (80 atoms, 12 k-points, with a search for the band edges over many further k-points): 52 s on 16 vCPUs (Intel Xeon).", "Together these used 37 vCPU-minutes."]}}